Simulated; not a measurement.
{"reaction": "As(NiPr2)3 → As(NHiPr)(NiPr2)2 + propene", "what": "Loss of an alkene from NiPr2 in tris(diisopropylamino)arsine, in the gas", "ligands": {"NiPr2": "diisopropylamido", "NHiPr": "isopropylamido"}, "about": "Each species is calculated as one uncharged molecule in vacuum, in its lowest form found, whatever its form in a real solid, liquid or vapour. Molecules are chosen to fill series, and some have never been made.", "series": ["Loss of an alkene from NiPr2 in M(NiPr2)3, in the gas", "Loss of an alkene from X in AsX3, in the gas"], "method": {"program": "The DFT code, in Gaussian basis sets, with all electrons and scalar relativity (X2C).", "structures": "Shapes, conformers and spins were searched with the learned potential OrbMol-v2. The lowest few of each spin were then relaxed in PBE0-D3(BJ), which also gave the harmonic vibrations. That used x2c-TZVPPall on C and H, and the energies' basis on other atoms.", "energies": "Single points on those structures, each with a search for lower electronic states, in x2c-TZVPPall (quadruple zeta from K on) with added diffuse functions, and with no counterpoise correction. Open shells are unrestricted, and so is a singlet where that lowers it. Each species has the spin that is lowest in ωB97M-V, which is the main method. ωB97M(2) is a double hybrid.", "thermal_terms": "An ideal gas at 1 bar, of rigid rotors with PBE0-D3(BJ)'s unscaled harmonic vibrations. The entropy of modes under about 100 cm⁻¹ is damped by Grimme's formula. Only one conformer counts, so entropies and free energies of floppy molecules are rough. All the methods share these terms, and the spin–orbit shift.", "charges_and_bond_orders": "Intrinsic charges and spin populations come from the DFT code's own form of intrinsic atomic orbitals, and bond orders are Wiberg–Mayer indices in similar orbitals.", "spin_orbit_coupling": "Only degenerate radicals' first-order lowering is counted, from their PBE0 orbitals, or for a free atom from the DFT code's built-in PBE atom."}, "check_against_measurements": "This kind of step is unchecked, as the check had no such case. On 16 measured enthalpies of reductive elimination (of H2, CH4, SiH4 or a halogen, mostly from groups 13 and 14), ωB97M-V is off by a mean of 11 kJ/mol (3.7%), and passes the marks that were set beforehand.", "check_of_the_search": "Of 139 random reactions that were searched again, with 2.5 times the effort and other random starts, 0 of 263 species and 2 of 32 saddles came out over 4 kJ/mol lower. The largest fall in a barrier was 41 kJ/mol (13%). The reaction enthalpies moved by a mean of 0.1 kJ/mol (0.04%). That leaves out 1 whose repeat hadn't ended.", "products_less_reactants": {"enthalpy_at_298_K_kJ_per_mol": {"ωB97M-V": 46.7, "PBE0-D3(BJ)": 50.4, "r²SCAN-D4": 36.7, "ωB97M(2)": 43.6}, "agreement": "The 4 values agree on its sign. They span 14 kJ/mol, or 29% of ωB97M-V's.", "its_parts_kJ_per_mol": {"ωB97M-V electronic energy": 57.1, "spin–orbit shift": 0.0, "PBE0-D3(BJ) zero-point energy": -13.4, "heating to 298 K": 3.0}, "PBE0-D3(BJ)_entropy_at_298_K_J_per_mol_K": 211, "ωB97M-V_Gibbs_energy_at_1_bar_kJ_per_mol": {"298 K": -16, "500 K": -59, "700 K": -100}, "D3(BJ)_dispersion's_part_of_PBE0's_value_kJ_per_mol": 34.4}, "barrier": {"path": "One step, in the reactant's spin, in which a hydrogen moves from the alkyl group's second carbon to the ligand's donor atom, whose bond to that group breaks. No other mechanism was searched, and one may be faster.", "search": "It's the lowest found in 48 tries with the learned potential OrbMol-v2, refined in PBE0-D3(BJ). Only the potential's own saddle, which lies close by, was followed downhill to both sides.", "check_against_measurements": "This kind of step is unchecked, as the check had no such case. A check on 9 measured activation energies (of β-hydride elimination from alkyls of B, Al and Ga, and of the decay of SiH4, Si2H6 and GeH4) missed its marks, as only 5 gave a saddle in PBE0. With ωB97M-V added for such saddles, 9 of the same cases give one, and ωB97M-V is off by a mean of 10 kJ/mol (6.3%), and most on Si2H6, whose saddle lies under its products. Its changes between like molecules are 83% off, and too few are clear for a verdict.", "from_the_separate_reactants_to_the_saddle_without_tunnelling": {"enthalpy_at_298_K_kJ_per_mol": {"ωB97M-V": 265.8, "PBE0-D3(BJ)": 256.7, "r²SCAN-D4": 247.9, "ωB97M(2)": 265.2}, "agreement": "The 4 values agree on its sign. They span 18 kJ/mol, or 7% of ωB97M-V's.", "its_parts_kJ_per_mol": {"ωB97M-V electronic energy": 280.2, "spin–orbit shift": 0.0, "PBE0-D3(BJ) zero-point energy": -14.0, "heating to 298 K": -0.5}, "PBE0-D3(BJ)_entropy_at_298_K_J_per_mol_K": 6, "ωB97M-V_Gibbs_energy_at_1_bar_kJ_per_mol": {"298 K": 264, "500 K": 263, "700 K": 261}, "D3(BJ)_dispersion's_part_of_PBE0's_value_kJ_per_mol": -2.4}, "saddle_in_PBE0-D3(BJ)": {"imaginary_wavenumber_cm⁻¹": 956, "breaking": [{"bond": "C–H", "length_Å": 1.699, "order": 0.26}, {"bond": "N–C", "length_Å": 1.573, "order": 0.84}], "forming": [{"bond": "N–H", "length_Å": 1.133, "order": 0.59}], "moving_hydrogen's_intrinsic_charge_e": 0.28, "centre's_intrinsic_charge_e": 0.85, "atoms_Å": "As 0.000 0.000 0.000; C 2.583 3.113 0.644; C 1.280 2.850 -0.042; C 0.269 3.965 -0.180; N 0.799 1.621 0.813; C 0.111 1.998 2.080; C 0.437 0.980 3.157; C -1.390 2.191 1.957; H 2.552 3.959 1.335; H 3.426 3.217 -0.039; H 1.890 1.636 1.116; H 1.445 2.412 -1.023; H 0.061 4.446 0.777; H 0.708 4.726 -0.826; H -0.673 3.644 -0.630; H 0.578 2.945 2.367; H 1.515 0.901 3.303; H 0.046 -0.007 2.903; H -0.017 1.282 4.103; H -1.661 2.852 1.138; H -1.898 1.235 1.813; H -1.772 2.628 2.882; C 3.685 -1.052 -1.329; C 2.907 -0.425 -0.177; C 3.696 -0.538 1.121; N 1.549 -0.966 -0.075; C 1.434 -2.372 0.327; C 0.560 -3.175 -0.624; C 0.978 -2.565 1.769; H 4.660 -0.570 -1.427; H 3.152 -0.947 -2.273; H 3.864 -2.117 -1.161; H 2.815 0.643 -0.383; H 4.670 -0.061 1.005; H 3.183 -0.029 1.937; H 3.863 -1.580 1.403; H 2.445 -2.780 0.251; H 0.541 -4.228 -0.335; H 0.930 -3.104 -1.647; H -0.471 -2.811 -0.611; H 1.609 -2.002 2.458; H -0.054 -2.231 1.898; H 1.020 -3.621 2.048; C 0.635 1.983 -3.537; C 0.749 0.691 -2.734; C 0.809 -0.511 -3.670; N -0.292 0.582 -1.715; C -1.670 0.453 -2.205; C -2.228 -0.966 -2.145; C -2.614 1.425 -1.515; H 1.499 2.092 -4.196; H 0.587 2.854 -2.885; H -0.256 1.986 -4.170; H 1.697 0.726 -2.196; H 1.648 -0.413 -4.361; H 0.932 -1.434 -3.105; H -0.100 -0.592 -4.271; H -1.632 0.739 -3.259; H -3.202 -1.014 -2.636; H -2.365 -1.287 -1.110; H -1.561 -1.675 -2.636; H -3.615 1.363 -1.948; H -2.257 2.450 -1.616; H -2.700 1.196 -0.451"}}, "rates": {"method": "Transition-state theory for this one path, with no tunnelling or recrossing. It's capped where the step or its reverse would outrun the collisions of hard spheres 5 Å across. It's the forward rate alone, in the high-pressure limit, so a small molecule at a reactor's pressure can be far slower, and a surface far faster. The rates aren't checked against measurements, and an error of 10 kJ/mol changes one 8-fold at 300 °C. The methods share their entropies, whose error can be tenfold too, and isn't in the spread.", "200 °C": {"log10_of_the_rate_per_s": {"ωB97M-V": -16.0, "PBE0-D3(BJ)": -15.0, "r²SCAN-D4": -14.0, "ωB97M(2)": -16.0}, "spread_across_methods_in_powers_of_ten": 2.0, "in_ωB97M-V": {"set_by": "the saddle", "ΔH_kJ_per_mol": 266, "log10_of_the_prefactor_of_exp(−ΔH/RT)_per_s": 13.3}}, "300 °C": {"log10_of_the_rate_per_s": {"ωB97M-V": -10.8, "PBE0-D3(BJ)": -10.0, "r²SCAN-D4": -9.2, "ωB97M(2)": -10.8}, "spread_across_methods_in_powers_of_ten": 1.6, "in_ωB97M-V": {"set_by": "the saddle", "ΔH_kJ_per_mol": 266, "log10_of_the_prefactor_of_exp(−ΔH/RT)_per_s": 13.4}}, "400 °C": {"log10_of_the_rate_per_s": {"ωB97M-V": -7.1, "PBE0-D3(BJ)": -6.4, "r²SCAN-D4": -5.8, "ωB97M(2)": -7.1}, "spread_across_methods_in_powers_of_ten": 1.4, "in_ωB97M-V": {"set_by": "the saddle", "ΔH_kJ_per_mol": 265, "log10_of_the_prefactor_of_exp(−ΔH/RT)_per_s": 13.5}}}, "species": [{"species": "As(NiPr2)3", "name": "tris(diisopropylamino)arsine", "formula": "C18H42AsN3", "spin": "singlet", "starts_relaxed": {"by the learned potential": 76, "by DFT, until clearly higher": 1}, "in_PBE0-D3(BJ)": {"bonds_to_the_centre": [{"ligand": "NiPr2", "count": 3, "distances_Å": {"As–N": 1.854}, "bond_order": 0.88, "relaxed_force_constant_N_per_m": 267, "ligand's_intrinsic_charge_e": -0.29}], "angles_degrees": {"N–As–N": [102]}, "centre's_charge_e": {"intrinsic": 0.86, "Bader": 1.51}, "dipole_moment_D": 0.56, "highest_filled_level_eV": -5.22, "orbital_gap_eV": 5.0, "zero_point_energy_kJ_per_mol": 1539.9, "entropy_at_298_K_J_per_mol_K": 756, "strongest_harmonic_infrared_bands_[cm⁻¹,km/mol]": [[1237, 228], [3047, 194], [3054, 120], [3123, 362], [3139, 184]], "atoms_Å": "As 0.000 0.000 0.000; C 2.569 3.118 0.697; C 1.286 2.628 0.031; C 0.354 3.801 -0.256; N 0.666 1.544 0.781; C 0.089 1.898 2.078; C 0.497 0.917 3.168; C -1.428 2.075 2.071; H 2.364 3.593 1.659; H 3.065 3.861 0.068; H 3.260 2.294 0.872; H 1.563 2.209 -0.936; H 0.046 4.302 0.664; H 0.859 4.544 -0.878; H -0.537 3.461 -0.781; H 0.523 2.866 2.344; H 1.582 0.857 3.251; H 0.117 -0.084 2.952; H 0.092 1.223 4.136; H -1.741 2.777 1.299; H -1.927 1.121 1.886; H -1.776 2.447 3.037; C 3.724 -1.104 -1.311; C 2.879 -0.479 -0.204; C 3.615 -0.552 1.131; N 1.532 -1.030 -0.173; C 1.409 -2.424 0.253; C 0.507 -3.224 -0.676; C 0.967 -2.608 1.703; H 4.695 -0.609 -1.377; H 3.227 -1.023 -2.277; H 3.913 -2.163 -1.120; H 2.771 0.580 -0.440; H 4.589 -0.062 1.056; H 3.039 -0.057 1.912; H 3.794 -1.586 1.433; H 2.412 -2.852 0.167; H 0.463 -4.271 -0.367; H 0.870 -3.182 -1.703; H -0.512 -2.832 -0.660; H 1.603 -2.046 2.386; H -0.063 -2.268 1.839; H 1.006 -3.663 1.986; C 0.704 1.891 -3.571; C 0.750 0.594 -2.766; C 0.759 -0.611 -3.702; N -0.289 0.551 -1.747; C -1.666 0.432 -2.227; C -2.245 -0.980 -2.151; C -2.597 1.417 -1.535; H 1.549 1.943 -4.261; H 0.737 2.761 -2.915; H -0.207 1.958 -4.170; H 1.701 0.578 -2.233; H 1.601 -0.549 -4.395; H 0.847 -1.535 -3.133; H -0.153 -0.658 -4.302; H -1.639 0.710 -3.285; H -3.227 -1.018 -2.628; H -2.370 -1.290 -1.111; H -1.595 -1.702 -2.645; H -3.609 1.342 -1.938; H -2.247 2.441 -1.668; H -2.651 1.214 -0.464"}}, {"species": "As(NHiPr)(NiPr2)2", "name": "bis(diisopropylamino)(isopropylamino)arsine", "formula": "C15H36AsN3", "spin": "singlet", "starts_relaxed": {"by the learned potential": 52, "by DFT, until clearly higher": 1}, "in_PBE0-D3(BJ)": {"bonds_to_the_centre": [{"ligand": "NHiPr", "count": 1, "distances_Å": {"As–N": 1.853}, "bond_order": 0.88, "relaxed_force_constant_N_per_m": 266, "ligand's_intrinsic_charge_e": -0.3}, {"ligand": "NiPr2", "count": 1, "distances_Å": {"As–N": 1.842}, "bond_order": 0.9, "relaxed_force_constant_N_per_m": 296, "ligand's_intrinsic_charge_e": -0.28}, {"ligand": "NiPr2", "count": 1, "distances_Å": {"As–N": 1.872}, "bond_order": 0.85, "relaxed_force_constant_N_per_m": 271, "ligand's_intrinsic_charge_e": -0.3}], "angles_degrees": {"N–As–N": [93, 97, 104]}, "centre's_charge_e": {"intrinsic": 0.88, "Bader": 1.48}, "dipole_moment_D": 1.06, "highest_filled_level_eV": -5.61, "orbital_gap_eV": 5.39, "zero_point_energy_kJ_per_mol": 1317.2, "entropy_at_298_K_J_per_mol_K": 703, "strongest_harmonic_infrared_bands_[cm⁻¹,km/mol]": [[1236, 95], [3041, 153], [3051, 108], [3119, 274], [3130, 159]], "atoms_Å": "As 0.000 0.000 0.000; C 1.928 -3.380 1.438; C 1.383 -2.444 0.375; C 0.619 -3.212 -0.691; N 0.506 -1.468 1.010; H 1.107 -3.893 1.945; H 2.503 -2.832 2.189; H 2.584 -4.131 0.995; H 2.243 -1.958 -0.113; H 1.273 -3.925 -1.196; H -0.211 -3.757 -0.237; H 0.207 -2.538 -1.445; H 0.873 -1.165 1.905; C 2.640 0.453 -1.934; C 2.084 1.594 -1.086; C 1.160 2.481 -1.911; N 1.435 1.146 0.142; C 2.126 1.342 1.406; C 2.340 2.818 1.730; C 3.445 0.580 1.498; H 1.832 -0.187 -2.296; H 3.176 0.838 -2.805; H 3.327 -0.165 -1.354; H 2.933 2.210 -0.777; H 1.667 2.851 -2.806; H 0.822 3.336 -1.325; H 0.279 1.921 -2.235; H 1.448 0.950 2.171; H 3.024 3.292 1.022; H 2.777 2.927 2.725; H 1.397 3.364 1.710; H 4.167 0.953 0.768; H 3.890 0.699 2.489; H 3.297 -0.484 1.312; C -1.478 2.887 2.503; C -1.302 2.165 1.175; C -2.467 2.447 0.229; N -1.011 0.745 1.388; C -2.143 -0.032 1.918; C -1.770 -0.772 3.196; C -2.803 -0.975 0.918; H -1.585 3.962 2.342; H -0.615 2.715 3.148; H -2.370 2.548 3.036; H -0.403 2.574 0.707; H -3.416 2.085 0.631; H -2.570 3.521 0.061; H -2.306 1.969 -0.740; H -2.902 0.705 2.197; H -1.293 -0.092 3.904; H -2.662 -1.193 3.667; H -1.084 -1.590 2.978; H -3.107 -0.447 0.012; H -2.126 -1.785 0.641; H -3.694 -1.427 1.361"}}, {"species": "propene", "name": "propene", "formula": "C3H6", "smiles": "C=CC", "spin": "singlet"}], "run_times": ["search over shapes, conformers and spins, with the learned potential OrbMol-v2, 3 runs (9 to 64 atoms): 18 to 1,249 s each on 4 vCPUs (AMD EPYC, Intel Xeon).", "PBE0-D3(BJ) relaxations and vibrations, in the DFT code, 2 runs (55 to 64 atoms): 664 to 877 s each on 32 vCPUs (AMD EPYC).", "single points in four functionals, with PBE0's charges and bond orders, in the DFT code, 3 runs (55 to 64 atoms): 392 to 592 s each on 32 vCPUs (AMD EPYC).", "PBE0-D3(BJ) relaxations and vibrations, in the DFT code (9 atoms): 12 s on 4 vCPUs (AMD EPYC).", "single points in four functionals, with PBE0's charges and bond orders, in the DFT code (9 atoms): 27 s on 4 vCPUs (AMD EPYC).", "search for the saddle point, with the learned potential OrbMol-v2 (64 atoms): 2,674 s on 4 vCPUs (Intel Xeon).", "PBE0-D3(BJ) saddle search and vibrations, in the DFT code (64 atoms): 896 s on 32 vCPUs (AMD EPYC)."]}